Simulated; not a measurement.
{"formula": "Co4As3P", "space_group": "Pm", "property": "orbital make-up of the electronic states", "method": {"name": "r²SCAN, with Löwdin's projections of the states", "program": "our DFT code", "known_error": "In our tests on 61 crystals, our DFT code and VASP agreed within 0.05 eV on a centre and 1 point on a share nine times in ten, but another choice of orbitals often changes a share by 10 to 60% of itself, and typically moves a centre by 0.1 eV, or by 0.3 for an early metal's d and 0.7 for a metal's p."}, "notes": ["Our DFT code projects the states on free atoms' orbitals, made orthogonal by Löwdin's method, and our own script averages over energy, so counts and shares are approximate.", "A shell's centre is the mean energy of the middle 80% of its filled states, over all its element's atoms, and its marks are the means around their 10% and 90% points. Its count includes its share of the bonds, so a formally empty shell has one too.", "Energies are from the Fermi level, and states are counted down to −12 eV, or −17 for As 4s, As 4p and P 3p. A shell may have gaps between its marks, so its centre is a mean and needn't be a level. Weight in a distant band can pull a mark far out, and the centre too.", "Densities of states are of both spins, and are converged to about 5%, except beside narrow peaks and in dips. Those at the Fermi level are averaged over about 0.1 eV, so beside a steep edge they take in its tail.", "The rest of the states lies in shells that aren't named, such as most elements' outer s, or in no orbital, as between the atoms. Most metals' empty p shells aren't projected on, so their neighbours' counts and shares take in part of that weight.", "The remaining notes are on the crystal's structure and ground state.", "r²SCAN puts the magnetic metals Cr, Fe and Co too low in energy beside many of their compounds, so one that has been made can seem unstable, most of all where that element is among its competing phases.", "r²SCAN can give a metal moments that are too large, or that the real one lacks, and can choose the wrong order."], "structure": {"cell": {"a": 5.175, "b": 3.402, "c": 5.79, "beta": 90.08}, "sites": [["Co", "1a", 0, 0, 0], ["Co", "1a", 0.483, 0, 0.9156], ["Co", "1b", 0.4911, 0.5, 0.4884], ["Co", "1b", 1.0008, 0.5, 0.3891], ["As", "1a", 0.1919, 0, 0.6125], ["As", "1a", 0.6914, 0, 0.2817], ["As", "1b", 0.7871, 0.5, 0.7859], ["P", "1b", 0.2888, 0.5, 0.1144]], "relaxed_in": "r²SCAN", "starting_structure": "a calculated one from the Open Quantum Materials Database"}, "values": {"filled_shells": {"Co 3d": {"electrons_per_atom": 8.0, "centre_eV": -2.3, "lower_mark_eV": -4.6, "upper_mark_eV": -0.9}, "As 4s": {"electrons_per_atom": 1.7, "centre_eV": -12.25, "lower_mark_eV": -14.3, "upper_mark_eV": -7.5}, "As 4p": {"electrons_per_atom": 3.5, "centre_eV": -4.92, "lower_mark_eV": -8.2, "upper_mark_eV": -2.3}, "P 3p": {"electrons_per_atom": 3.6, "centre_eV": -5.08, "lower_mark_eV": -7.9, "upper_mark_eV": -2.5}}, "states_at_the_fermi_level_per_eV_per_atom": 0.33, "mean_states_per_eV_per_atom_in_ranges_from_the_fermi_level": {"−1.5 to 0 eV": 0.9, "−0.3 to 0 eV": 0.35, "0 to 0.3 eV": 0.34, "0 to 1.5 eV": 0.55}, "shares_at_the_fermi_level_percent": {"Co 3d": 66, "As 4p": 19, "P 3p": 6, "As 4s": 4, "the rest": 4}, "states_at_the_fermi_level_per_eV_per_atom_of_its_element": {"Co 3d": 0.44, "As 4s": 0.036, "As 4p": 0.17, "P 3p": 0.16}}, "ground_state": {"method": "r²SCAN", "program": "our DFT code", "energy_above_hull_meV_per_atom": 69, "magnetic_order": "ferromagnetic"}, "notes_on_the_results": {"notes": ["Within 1.5 eV of the Fermi level the density of states, per eV and atom and averaged over about 0.1 eV, is highest (1.72) at −1.25 eV. It stays above half of that from −2.53 to −0.78 eV, which reaches beyond those 1.5 eV. Within 1.5 eV of the Fermi level it is lowest (0.33) at the Fermi level."]}, "run_times": {"this_property": ["Our DFT code, r²SCAN single point with density of states (8 atoms, 420 k-points, 2,964-point k-mesh for the density of states, spin-polarised): 2.2 min on 16 vCPUs (AMD EPYC)."]}}